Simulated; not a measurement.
{"formula": "TlBa2Cr2F11", "space_group": "I4/mmm", "property": "band gap", "method": {"name": "HSE06, without phonons or spin–orbit coupling, but for the values that name the coupling", "program": "dft", "known_error": "In our tests on 44 magnetic insulators of 3d metals, HSE06 missed the measured gap, mostly an edge of absorption, by 0.7 eV on average, and was usually too wide."}, "notes": ["Excitations within a partly filled d shell can absorb light far below this gap.", "That is with the moments along c, and is only an estimate, since a magnet's band edges may be other states in the two methods.", "Coordinates of k are in the reciprocal axes of the conventional cell.", "The remaining notes are on the crystal's structure and ground state.", "r²SCAN+U can choose the wrong magnetic order, or give one to a crystal that really has none."], "values": {"band_gap_eV": 5.89, "gap_type": "direct", "valence_top_at": "zone-boundary point k = (0.5, 0.5, 0.5)", "conduction_bottom_at": "zone-boundary point k = (0.5, 0.5, 0.5)", "least_direct_gap_eV": 5.89, "band_gap_with_spin_orbit_eV": 5.87, "sizes_of_the_largest_moments_within_atomic_spheres_μB": {"Cr": 2.4}}, "structure": {"cell": {"a": 5.916, "c": 15.27}, "sites": [["Tl", "2a", 0, 0, 0], ["Ba", "4d", 0, 0.5, 0.25], ["Cr", "4e", 0, 0, 0.376], ["F", "2b", 0, 0, 0.5], ["F", "4e", 0, 0, 0.2513], ["F", "16m", 0.228, 0.228, 0.3682]], "relaxed_in": "r²SCAN+U (U = 1 eV on Cr)", "starting_structure": "a calculated one, made by putting other elements into a structure from the Materials Project or the Crystallography Open Database and relaxing it with the learned potential PET-OMat"}, "ground_state": {"method": "r²SCAN+U", "program": "dft", "energy_above_hull_meV_per_atom": 10, "band_gap_eV": 4.13, "band_gap_with_spin_orbit_eV": 4.11, "magnetic_order": "antiferromagnetic"}, "notes_on_the_results": {"notes": ["The valence bands are as high at the zone-boundary point k = (0.5, 0.5, 0), to within 0.01 eV.", "The gap with spin–orbit coupling is HSE06's, less the 0.02 eV that the coupling takes from the gap in r²SCAN+U on this structure."]}, "run_times": {"this_property": ["HSE06 single point with band energies (16 atoms, 32 k-points, bands at 3 k-points, spin-polarised): 49 s on 16 vCPUs (Intel Xeon 6975P-C)."]}}